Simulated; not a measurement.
{"formula": "SrTiO3", "space_group": "Pm-3m", "property": "barrier to an ion's migration", "of": {"ion": "O", "charge": -2, "mechanism": "vacancy", "path": "the easiest"}, "method": {"name": "r²SCAN in a supercell, on paths from nudged elastic bands in the learned potential PET-MAD", "program": "The DFT code, with UPET 0.3.1 and ASE 3.30 for the paths", "known_error": "For doubly charged ions in crystals without moments we have compared only four barriers with measurements, which plain r²SCAN missed by 0.1 to 0.3 eV, three of them too low."}, "notes": ["The barrier is the least energy, above the lowest form of one isolated vacancy, at which the hops that were found join into an endless path. The energy to make the vacancy, its binding to other defects, and zero-point motion are left out.", "The supercell has 80 atoms and repeats every 11.1 Å, with the crystal's lattice held. The vacancy is made by removing O²⁻, against a uniform background charge, so no polaron goes with it.", "The potential's own values and the size corrections come from structures that the learned potential PET-MAD relaxed and DFT didn't. The potential was trained on r²SCAN, and has no notion of charge.", "Each energy has its own size correction, for the strain between the defect and its periodic copies, which the potential finds in a cell of 320 atoms. By a sum over point charges, the charge's interaction with its copies makes the barrier too high by about 0.5 eV divided by the static permittivity, which wasn't calculated.", "Fixed settings of the search for hops, unless a run says otherwise: BFGS relaxes the defect's forms to 0.015 eV/Å or for 150 steps, whichever comes first. A band starts with 5 to 9 images between its ends, and has springs of 1 eV/Å² and the improved tangent. FIRE moves it to 0.3 eV/Å or for 25 steps, and then, with its top image climbing and looser limits for the others, to 0.04 eV/Å or for 80 steps. A band that passes a resting place is split there. A top image that hasn't settled is then moved on its own, by BFGS. A hop is given up if its ends relax to other places, if over 0.12 eV/Å is left on its top image, or if an atom jumps over 2.2 Å between images. In a larger cell BFGS relaxes each form and saddle to 0.01 eV/Å or for 110 steps, with a saddle kept from moving along its band. Any band still running 120 minutes into the search is stopped, and so is any relaxation at 180 minutes.", "Fixed settings of DFT's correction of a hop: it takes up to 10 quasi-Newton steps, which start from the potential's force constants and move no atom over 0.2 Å. They end once the next is predicted to change the energy by under 0.02 eV, or 0.06 after the last that is allowed, and that change is added. A saddle whose first forces reach 0.15 eV/Å (rms) is also tested by a step off it.", "The remaining notes are on the crystal's structure and ground state.", "The gap in r²SCAN is typically 20 to 30% too narrow, by our tests."], "caution": "Some of these results are doubtful; see the notes after them.", "structure": {"cell": {"a": 3.907}, "sites": [["Sr", "1a", 0, 0, 0], ["Ti", "1b", 0.5, 0.5, 0.5], ["O", "3c", 0, 0.5, 0.5]], "relaxed_in": "r²SCAN", "starting_structure": "a measured one from the Crystallography Open Database"}, "values": {"barrier_eV": 0.49, "path_crosses_the_crystal": "in all three directions", "hops_calculated_in_DFT": [{"between": "two O sites", "length_Å": 2.76, "direction": "along ⟨110⟩", "saddle_above_the_lowest_form_eV": 0.49}], "neighbours_of_the_moving_ion": {"at_the_limiting_saddle": "1 Ti at 1.76 Å and 2 Sr at 2.39 Å", "nearest_other_atom_there": "O at 2.68 Å", "nearest_Ti_there_had_they_not_moved": "1.61 Å", "nearest_Ti_when_it_is_on_its_lattice_site": "2 at 1.95 Å"}, "size_correction_in_the_barrier_eV": 0.04, "by_the_learned_potential_alone": {"barrier_eV": 0.6, "energies_along_the_limiting_hop_without_size_correction_eV": [0.0, 0.12, 0.4, 0.56, 0.44, 0.14, 0.0], "limiting_hop_bows_by_Å": 0.2}}, "measured": ["The measured activation energy for migration of its O atoms is 0.6 eV, for the hopping of isolated oxygen vacancies, from anelastic relaxation spectra (quoted by Cordero et al., arXiv:2410.08767, 2024).", "An activation energy can include the energy of making or freeing the defect that moves, and is a mean over the paths that are taken."], "ground_state": {"method": "r²SCAN", "program": "dft", "energy_above_hull_meV_per_atom": 0, "magnetic_order": "none"}, "notes_on_the_results": {"notes": ["In PET-MAD the perfect supercell is slightly unstable: relaxed from small random shifts, its atoms end up to 0.14 Å from their sites, and its energy falls by 1.0 meV per atom, or 0.08 eV in all. The hops are those of the distorted supercell, with one of each kind standing for the rest.", "For the vacancy, DFT's energy is that of a structure which the potential relaxed and DFT didn't, since DFT's forces on it were already small.", "On the potential's vacancy and saddle, r²SCAN found forces of 0.10 eV/Å (rms). Relaxing the saddle in r²SCAN moved atoms by up to 0.05 Å. That took 1 step for the saddle.", "In the supercell the potential has 0.56 eV for the saddle that limits its own easiest path, and on the same structures, with no atom moved, a second potential, PET-OMat, has 0.44 eV.", "The search follows a limited number of forms and hops, and can miss a lower path. Of 3 candidate hops, 1 was followed to a saddle."]}, "run_times": {"this_property": ["The learned potential PET-MAD, relaxations and nudged elastic bands for a vacancy's hops (79 atoms, at least 1 path, minima and saddles relaxed again with 319 atoms): 4.6 min on 16 vCPUs (AMD EPYC).", "The learned potential PET-MAD, finite-difference Hessian to precondition DFT's steps, 2 runs (79 atoms): 80 to 84 s each on 4 vCPUs (AMD EPYC).", "r²SCAN single point, 3 runs (79 atoms, 1 k-point, charged cell): 43 to 54 s each on 4 vCPUs, summing to 2.4 min.", "Together these used 94 vCPU-minutes."]}}